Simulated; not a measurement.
{"formula": "Ti6AuBi", "space_group": "Pm-3", "property": "electric field gradients and quadrupole couplings", "method": {"name": "r²SCAN", "program": "dft", "known_error": "In our tests on 74 crystals, none a known magnet or with a U, 83 quadrupole couplings lay typically 10% from the measured ones, but small ones can be far off, and in four salts with nearly degenerate d orbitals Fe's Mössbauer splittings were mostly 1.6 to 3 times too large."}, "notes": ["The gradients are for atoms at rest. Vzz is the tensor's principal value of largest size. A coupling is the size of eQVzz/h, for the isotope's tabulated quadrupole moment Q (Stone, IAEA, INDC(NDS)-0833, 2021).", "Spin–orbit coupling is left out, which can move the gradients at and beside Au and Bi. In our tests it moved some heavy elements' by next to nothing, and Bi's in Bi₂Se₃ by over half.", "The gradients are those of the magnetic state, whose order, uneven filling of the orbitals or slight distortion can give a site a gradient or an asymmetry that the structure's symmetry forbids. Where it makes a site's atoms differ, the largest is given. An NQR line leaves out the hyperfine field of that order, which would split it."], "caution": "The crystal's structure or ground state is in some doubt; see the notes after the results.", "structure": {"cell": {"a": 5.193}, "sites": [["Ti", "6f", 0.2402, 0, 0.5], ["Au", "1a", 0, 0, 0], ["Bi", "1b", 0.5, 0.5, 0.5]], "relaxed_in": "r²SCAN", "starting_structure": "a calculated one from the Open Quantum Materials Database"}, "values": {"sites": {"Ti": {"Vzz_1e21_V_per_m2": -2.58, "asymmetry": 0.32, "Vzz_axis": "along ⟨100⟩", "isotope": "49Ti", "quadrupole_coupling_size_MHz": 15.4, "highest_NQR_line_MHz": 3.27}, "Au": {"Vzz_1e21_V_per_m2": null}, "Bi": {"Vzz_1e21_V_per_m2": null}}}, "ground_state": {"method": "r²SCAN", "program": "dft", "energy_above_hull_meV_per_atom": 16, "magnetic_order": "antiferromagnetic", "kind_of_order_is_decided_in_this_method": false}, "notes_on_the_results": {"notes": ["In 10²¹ V/m², Vzz comes out as −0.96 (asymmetry 0.00) at Au and +0.73 (asymmetry 0.00) at Bi. That isn't given as a value, since this run lacks the harder PAW data that we use for that element.", "The remaining notes are on the crystal's structure and ground state.", "The magnetic order is undecided, since the lowest states are too close to rank with confidence. Only some starts reach its moments, and DFT often gives such a metal moments that the real one lacks, so this one's may not be real."]}, "run_times": {"this_property": ["r²SCAN single point with electric field gradients, 2 runs (16 atoms, spin-polarised): 34 s (7×7×7 k-mesh) and 58 s (9×9×9 k-mesh) on 16 vCPUs (AMD EPYC)."]}}